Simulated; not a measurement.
{"series": "Loss of an alkene from OiPr in M(OMe)3(OiPr), in the gas", "what_changes": "the central atom, M", "about": "These values are gathered from the members' own records, and the series may have further members that aren't given here. A pair of members is compared in the methods that have both. The methods disagree on it if two put it in opposite orders, each by more than any stated margin, and it's otherwise too close to tell if one is within that margin. Signs are counted likewise. A percentage is null where the mean size is within the margin. Agreement between methods doesn't show that they're right.", "quantities": [{"quantity": "the reaction's enthalpy at 298 K, in kJ/mol", "methods_and_checks": ["Single points, in Gaussian bases, on PBE0-D3(BJ) structures, with shared vibrational and spin–orbit terms. CCSD(T) is in a triple-zeta basis, with MP2's correction to quadruple zeta. A member may never have been made. The check that follows covers only the members that are marked as within it. On 16 measured enthalpies of reductive elimination (of H2, CH4, SiH4 or a halogen, mostly from groups 13 and 14), ωB97M-V is off by a mean of 11 kJ/mol (3.7%), and passes the marks that were set beforehand."], "members": [{"member": "Ti(OMe)3(OiPr)", "ωB97M-V": 69.4, "PBE0-D3(BJ)": 80.2, "r²SCAN-D4": 75.7, "ωB97M(2)": 74.5, "CCSD(T)": 71.9}, {"member": "Zr(OMe)3(OiPr)", "ωB97M-V": 66.9, "PBE0-D3(BJ)": 78.2, "r²SCAN-D4": 73.2, "ωB97M(2)": 71.2, "CCSD(T)": 67.7}, {"member": "Hf(OMe)3(OiPr)", "ωB97M-V": 66.5, "PBE0-D3(BJ)": 76.7, "r²SCAN-D4": 71.5, "ωB97M(2)": 71.3, "CCSD(T)": 66.6}, {"member": "Si(OMe)3(OiPr)", "ωB97M-V": 63.5, "PBE0-D3(BJ)": 70.6, "r²SCAN-D4": 65.9, "ωB97M(2)": 64.5, "CCSD(T)": 59.3}], "agreement": {"margin": 4.0, "all methods": {"on_each_member's_sign": {"agree": 4, "disagree": 0}, "on_each_pair's_order": {"agree": 1, "disagree": 0, "too_close_to_tell": 5}}, "PBE0-D3(BJ) against ωB97M-V": {"on_each_member's_sign": {"agree": 4, "disagree": 0}, "on_each_pair's_order": {"agree": 1, "disagree": 0, "too_close_to_tell": 5}, "mean_difference": 9.85, "mean_absolute_difference_as_percent_of_the_mean_size": 14.8, "mean_absolute_difference_in_changes_between_members_as_percent_of_their_mean_size": null}, "r²SCAN-D4 against ωB97M-V": {"on_each_member's_sign": {"agree": 4, "disagree": 0}, "on_each_pair's_order": {"agree": 1, "disagree": 0, "too_close_to_tell": 5}, "mean_difference": 5.0, "mean_absolute_difference_as_percent_of_the_mean_size": 7.5, "mean_absolute_difference_in_changes_between_members_as_percent_of_their_mean_size": null}, "ωB97M(2) against ωB97M-V": {"on_each_member's_sign": {"agree": 4, "disagree": 0}, "on_each_pair's_order": {"agree": 1, "disagree": 0, "too_close_to_tell": 5}, "mean_difference": 3.8, "mean_absolute_difference_as_percent_of_the_mean_size": 5.7, "mean_absolute_difference_in_changes_between_members_as_percent_of_their_mean_size": null}, "CCSD(T) against ωB97M-V": {"on_each_member's_sign": {"agree": 4, "disagree": 0}, "on_each_pair's_order": {"agree": 1, "disagree": 0, "too_close_to_tell": 5}, "mean_difference": -0.2, "mean_absolute_difference_as_percent_of_the_mean_size": 2.9, "mean_absolute_difference_in_changes_between_members_as_percent_of_their_mean_size": null}}}, {"quantity": "the saddle point's enthalpy over the separate reactants at 298 K, in kJ/mol", "methods_and_checks": ["Single points, in Gaussian bases, on PBE0-D3(BJ) structures, with shared vibrational and spin–orbit terms. CCSD(T) is in a triple-zeta basis, with MP2's correction to quadruple zeta. A member may never have been made. The check that follows covers only the members that are marked as within it. A check on 9 measured activation energies (of β-hydride elimination from alkyls of B, Al and Ga, and of the decay of SiH4, Si2H6 and GeH4) missed its marks, as only 5 gave a saddle in PBE0. With ωB97M-V added for such saddles, 9 of the same cases give one, and ωB97M-V is off by a mean of 10 kJ/mol (6.3%), and most on Si2H6, whose saddle lies under its products. Its changes between like molecules are 83% off, and too few are clear for a verdict."], "members": [{"member": "Ti(OMe)3(OiPr)", "ωB97M-V": 245.8, "PBE0-D3(BJ)": 244.4, "r²SCAN-D4": 229.1, "ωB97M(2)": 242.4, "CCSD(T)": 249.6}, {"member": "Zr(OMe)3(OiPr)", "ωB97M-V": 267.5, "PBE0-D3(BJ)": 261.0, "r²SCAN-D4": 244.0, "ωB97M(2)": 266.8, "CCSD(T)": 271.8}, {"member": "Hf(OMe)3(OiPr)", "ωB97M-V": 266.5, "PBE0-D3(BJ)": 260.7, "r²SCAN-D4": 243.9, "ωB97M(2)": 266.0, "CCSD(T)": 272.9}, {"member": "Si(OMe)3(OiPr)", "ωB97M-V": 246.6, "PBE0-D3(BJ)": 241.5, "r²SCAN-D4": 226.6, "ωB97M(2)": 249.4, "CCSD(T)": 254.6}], "agreement": {"margin": 4.0, "all methods": {"on_each_member's_sign": {"agree": 4, "disagree": 0}, "on_each_pair's_order": {"agree": 4, "disagree": 0, "too_close_to_tell": 2}}, "PBE0-D3(BJ) against ωB97M-V": {"on_each_member's_sign": {"agree": 4, "disagree": 0}, "on_each_pair's_order": {"agree": 4, "disagree": 0, "too_close_to_tell": 2}, "mean_difference": -4.7, "mean_absolute_difference_as_percent_of_the_mean_size": 1.8, "mean_absolute_difference_in_changes_between_members_as_percent_of_their_mean_size": 18.8}, "r²SCAN-D4 against ωB97M-V": {"on_each_member's_sign": {"agree": 4, "disagree": 0}, "on_each_pair's_order": {"agree": 4, "disagree": 0, "too_close_to_tell": 2}, "mean_difference": -20.7, "mean_absolute_difference_as_percent_of_the_mean_size": 8.1, "mean_absolute_difference_in_changes_between_members_as_percent_of_their_mean_size": 27.1}, "ωB97M(2) against ωB97M-V": {"on_each_member's_sign": {"agree": 4, "disagree": 0}, "on_each_pair's_order": {"agree": 4, "disagree": 0, "too_close_to_tell": 2}, "mean_difference": -0.45, "mean_absolute_difference_as_percent_of_the_mean_size": 0.7, "mean_absolute_difference_in_changes_between_members_as_percent_of_their_mean_size": 22.1}, "CCSD(T) against ωB97M-V": {"on_each_member's_sign": {"agree": 4, "disagree": 0}, "on_each_pair's_order": {"agree": 4, "disagree": 0, "too_close_to_tell": 2}, "mean_difference": 5.62, "mean_absolute_difference_as_percent_of_the_mean_size": 2.2, "mean_absolute_difference_in_changes_between_members_as_percent_of_their_mean_size": 17.3}}}]}